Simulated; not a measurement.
{"formula": "YScSb2", "space_group": "Pmmn", "property": "optical response and colour of a metal", "method": {"name": "r²SCAN+rVV10", "program": "dft", "known_error": "In our tests on 21 metals, its reflectance near 633 nm missed the measured one by 4 percentage points in the median, but by 19 to 28 in copper, TiN and AuAl₂, and in an earlier test by 38 in VN."}, "notes": ["The spectrum is that of independent particles, without local fields or spin–orbit coupling. The free electrons' damping isn't calculated, but taken as 0.1 eV. The transitions between bands are smeared by 0.1 eV, and their lifetimes, which would smooth peaks and dips, are left out.", "A reflectance is a flat surface's at normal incidence, and the colour is that of its mirror reflection in daylight. They and ε are means over polarisations. The film is free-standing and has that mean ε, and the sunlight is AM1.5G. The sphere is far smaller than the wavelength, and a value for a range is a mean over photon energy.", "The lowest plasmon is taken as the first energy at which ε₁ rises through zero with an ε₂ under 2, or under 5 if that zero is sharp. The strongest peak of energy loss can lie far higher. Over 8 eV ε₁ often grazes zero, so the plasmon can be many eV wide, and another zero could have counted. Its energy hasn't been tested against measurement."], "caution": "The crystal's structure or ground state is in some doubt; see the notes after the results.", "values": {"unscreened_plasma_energy_of_free_electrons_eV": 2.46, "polarisation_of_plasmon_and_onset": "none, as they are those of the mean ε", "lowest_plasmon_eV": 15.22, "interband_onset_eV": null, "reflectance_percent": {"450 nm": 41, "550 nm": 41, "633 nm": 43, "650 nm": 43}, "permittivity_at_633_nm": {"ε1": 7.8, "ε2": 14}, "interband_ε2": {"0.5 eV": 3.6, "0.75 eV": 1.3, "1 eV": 12, "1.25 eV": 16, "1.5 eV": 16, "2 eV": 14, "3 eV": 13, "5 eV": 8.9}, "colour_CIELAB": {"L*": 71, "a*": 1, "b*": 0, "C*": 1}, "sunlight_absorbed_by_an_opaque_piece_percent": 57, "daylight_through_a_10_nm_film_percent": 32, "width_of_hyperbolic_range_eV": 0.0, "absorption_of_a_small_sphere_in_water_um2_per_um3": {"400 to 700 nm": 13, "700 to 1350 nm": 4.4}, "mean_interband_ε2_from_800_to_2500_nm": 10}, "structure": {"origin_choice": 2, "cell": {"a": 4.255, "b": 6.05, "c": 8.503}, "sites": [["Y", "2a", 0.25, 0.25, 0.1274], ["Sc", "2a", 0.25, 0.25, 0.6242], ["Sb", "2b", 0.25, 0.75, 0.1353], ["Sb", "2b", 0.25, 0.75, 0.6133]], "relaxed_in": "r²SCAN+rVV10", "starting_structure": "a calculated one from the Alexandria database"}, "ground_state": {"method": "r²SCAN+rVV10", "program": "dft", "energy_above_hull_meV_per_atom": 17, "magnetic_order": "none"}, "notes_on_the_results": {"notes": ["The mean ε₁ first rises through zero at 0.58 eV, but with an ε₂ of 4.9 that is too damped to count as a plasmon. With such a loss a zero counts only if its width is under a fifth of its energy, and this one's width is 0.12 eV, which depends on the assumed damping. The lowest zero that is sharp, or has little loss, is the plasmon at 15.22 eV. By axis, the lowest plasmons are: 0.58 eV along a, none under 8 eV (a zero at 0.58 eV is too damped) along b and none under 8 eV (a zero at 0.59 eV is too damped) along c.", "Up to 8 eV, the mean ε₂ of the transitions between bands has a local peak of 16 at 1.4 eV. It is already over 1 at 0.3 eV, the lowest energy that is looked at, so no onset is given. A clear window, in which it stays under 1 just above the plasmon, is looked for only where the plasmon lies under 5 eV.", "Between 0.5 and 5 eV, a small sphere of it in water absorbs with its most prominent peak at 0.56 eV, where its cross-section for each volume is 10 μm² per μm³ and ε is −1.9 + 5.2i for the polarisation that absorbs most. By 5 eV that cross-section has risen further, to 54. The sphere's plasmon needs ε₁ near −3.5 and a small ε₂.", "From 4.22 eV to 4.64 eV, ε₁ is negative for one polarisation and positive for another, and that is the widest of several such stretches. But to count as hyperbolic it has to be larger in size than ε₂ in both, and no such range is 0.05 eV wide. Within that stretch it comes nearest at 4.34 eV, where ε is −1.0 + 10i along a, −0.20 + 9.9i along b and 1.0 + 10i along c.", "The remaining notes are on the crystal's structure and ground state.", "Another structure of this formula, one from Alexandria in space group R-3m, lies 7 meV per atom below the crystal."]}, "run_times": {"this_property": ["r²SCAN+rVV10 single point with independent-particle optics (8 atoms, 280 k-points, 140-point k-mesh for the optics, 135 bands, k·p interpolation between the k-points): 1.7 min on 4 vCPUs (AMD EPYC)."]}}